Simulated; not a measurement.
{"material": "amorphous SiO₂/largely crystalline HfO₂ with an oxide layer of 75% Na and 25% Sn", "family": "dipole layers between amorphous silica and largely crystalline hafnia", "design": {"dopant": "Sn", "codopant": "Na", "share": 75}, "added_cations_1e14_per_cm2": {"Na": 5.44, "Sn": 1.81}, "method": "Learned potentials made this structure. NEP89 quenched the two films, and PET-MAD relaxed them, and then, with every mass set to 25 u, melted the middle of the stack at 5000 K, held it at 3200 K for 4.5 ps, cooled it to 1400 K in 9 ps and then to 100 K, and relaxed it. r²SCAN at 500 eV (PAW, Γ point, dipole correction) then relaxed it for up to 12 steps, towards 0.12 eV/Å. Atoms tagged 0 stayed where the potentials put them, and those tagged 2 moved as one body. The undoped stacks' and crystalline oxides' values were calculated beforehand in the DFT code, with the same PAW files. A threshold shift is the vacuum step of a blank, which is the same stack with a layer of HfO₂, less this stack's.", "check_against_measurements": "This method missed its check: for six elements, differences between mean shifts were 0.32 V off, where 0.25 was allowed and predicting no change gives 0.44. That supports a large change's direction, and not its size. The other quantities are unchecked. No measured shift was compared for Na. No measured shift was compared for Sn.", "limits": "There is no silicon channel, gate metal or fixed charge, and the layer was put at the interface by hand. The potentials have no explicit long-range electrostatics. PET-MAD's energies favour large dipoles more than r²SCAN's do, so it probably exaggerates differences between layers. The slab's free faces can set its gap. The melt's height is fixed by an assumed volume for each oxide, which the added thickness mostly repeats.", "note": "This is one small glass. Its step scatters from glass to glass by 0.6 to 1.2 V, depending on the layer, so only the mean of many is a prediction. A state's shares are as the DFT code divides it among the atoms, and another division would give other shares.", "zero_of_the_shifts": "The blank only adds HfO₂ to HfO₂, which should shift nothing, yet its vacuum step lies 0.26 ± 0.05 V from that of the stack with no layer, for an unknown cause. So the zero of these shifts is unsure by about that much, and those from the blank were mostly more negative than the measured ones.", "threshold_shift_of_all_cells_V": {"mean": -1.238, "standard_error": 0.077, "cells": 121, "mean_from_the_stack_with_no_layer": -0.966}, "r2SCAN": {"vacuum_step_hafnia_less_silica_eV": -0.025, "slab_gap_eV": 3.423, "highest_filled_state_shares": {"Si": 0.0, "O": 0.95, "Hf": 0.05, "Na": 0.0, "Sn": 0.0}, "lowest_empty_state_shares": {"Si": 0.08, "O": 0.59, "Hf": 0.03, "Na": 0.07, "Sn": 0.23}, "threshold_shift_V": -1.368, "largest_force_left_eV_per_angstrom": 0.049, "dopants": {"Na": {"effective_coordination_number": 3.89, "oxygen_bond_angstrom": 2.397, "share_of_its_oxygens_on_Si": 0.71, "share_of_its_oxygens_on_Hf": 0.48}, "Sn": {"effective_coordination_number": 4.45, "oxygen_bond_angstrom": 1.972, "share_of_its_oxygens_on_Si": 0.5, "share_of_its_oxygens_on_Hf": 0.38}}, "Si_O_Si_bridges": 41, "oxygens_on_one_Si": 13, "O_O_bonds": 0}, "structure_from_the_learned_potentials": {"cell_angstrom": [10.5, 10.5, 28.0], "elements": "Si O O O O O O O O O Si Si O Si O O O O O Si O O Si Si Si O O Si O O O O O Si Si Si Si O O O Si O Si O O Si O Si O O O O O O O Si Si O O Si O Si Si O O Si O O O O O Si Hf Hf O Hf Hf O O O Hf O Hf O O O O O O O O O O O Hf Hf O O O O O O O O O O O Hf O O O Hf O Hf Hf O Hf O O Hf O Hf Hf O O Hf O O Hf O O Hf Hf O Hf O O O Hf O Hf O O Hf Na O O Na Na Na O O Sn O O Sn O Na Na", "tags": "010010000000111110100001100110100011110101010110101010110010011000011110111212122212222222211122112221121221121212111212122211122111212111121221111111111111111", "positions_angstrom": [[1.001, 0.464, 6.105], [0.804, 9.129, 9.774], [0.733, 9.462, 5.478], [10.414, 1.648, 5.764], [4.71, 8.229, 11.815], [9.079, 9.995, 8.442], [3.467, 5.588, 7.317], [7.79, 6.24, 5.117], [2.524, 7.428, 5.492], [0.857, 7.606, 7.43], [3.625, 1.691, 6.569], [9.263, 5.832, 5.7], [8.717, 6.564, 11.568], [3.304, 7.321, 11.698], [7.374, 4.241, 12.139], [10.173, 5.736, 15.258], [7.346, 5.763, 15.375], [1.061, 4.887, 7.666], [8.527, 0.817, 12.113], [0.24, 6.236, 8.06], [2.949, 3.075, 7.055], [9.174, 3.035, 7.796], [0.988, 7.881, 5.827], [8.768, 6.482, 15.48], [1.107, 2.749, 12.313], [4.939, 6.402, 5.169], [7.831, 2.153, 5.739], [9.2, 1.712, 11.004], [0.391, 6.538, 9.661], [4.55, 7.909, 7.249], [4.671, 1.898, 10.014], [6.599, 3.22, 7.796], [0.977, 0.293, 7.711], [2.572, 4.368, 7.93], [8.01, 5.236, 11.155], [0.086, 10.356, 8.985], [1.36, 7.711, 10.276], [7.104, 9.118, 10.343], [10.41, 6.859, 5.107], [3.628, 6.221, 12.764], [3.802, 6.824, 6.284], [8.022, 2.303, 9.996], [9.294, 2.764, 6.173], [7.995, 4.823, 9.559], [5.089, 1.95, 5.901], [5.513, 8.589, 10.45], [2.985, 3.99, 9.456], [7.906, 3.385, 8.774], [1.557, 4.196, 12.889], [3.947, 0.714, 7.802], [2.237, 2.212, 11.246], [9.305, 6.053, 7.324], [10.344, 1.0, 10.067], [6.349, 5.993, 7.279], [2.937, 7.247, 10.07], [3.547, 2.98, 10.627], [7.565, 9.588, 8.773], [6.233, 4.165, 5.342], [1.654, 7.782, 11.934], [6.339, 5.727, 5.672], [6.504, 0.295, 8.547], [4.96, 0.606, 9.035], [8.871, 9.424, 15.558], [2.498, 0.951, 5.657], [7.126, 8.416, 7.754], [6.422, 2.822, 6.21], [9.533, 4.225, 5.447], [0.913, 1.688, 13.556], [5.62, 7.224, 9.568], [4.314, 3.718, 11.829], [4.581, 9.765, 9.85], [5.906, 7.376, 7.984], [1.846, 2.812, 18.718], [8.826, 2.748, 18.746], [0.172, 1.627, 18.973], [8.83, 6.979, 22.464], [5.325, 7.923, 18.752], [1.826, 8.234, 20.88], [3.262, 10.248, 15.395], [1.829, 0.259, 21.075], [3.578, 9.646, 21.364], [5.328, 8.234, 20.882], [6.991, 5.32, 17.495], [0.082, 5.83, 22.888], [3.578, 3.023, 22.835], [8.829, 5.507, 21.078], [0.079, 8.269, 22.837], [5.327, 2.983, 20.878], [7.075, 3.022, 22.834], [7.078, 8.272, 22.839], [3.58, 0.583, 22.888], [0.065, 6.821, 18.949], [7.1, 6.802, 18.968], [8.865, 9.212, 17.21], [3.579, 4.394, 21.363], [0.079, 9.644, 21.366], [3.69, 2.591, 14.348], [5.336, 6.588, 17.161], [0.079, 3.021, 22.833], [7.078, 0.582, 22.893], [1.829, 2.984, 20.879], [7.133, 9.386, 19.169], [1.801, 9.406, 17.432], [3.579, 5.832, 22.891], [1.812, 6.663, 17.105], [8.828, 8.234, 20.882], [5.331, 0.258, 21.074], [0.096, 0.159, 17.582], [8.833, 4.148, 17.303], [5.328, 5.508, 21.075], [3.571, 6.812, 18.915], [7.078, 9.644, 21.368], [3.636, 9.334, 19.213], [1.83, 6.979, 22.462], [5.288, 2.71, 18.727], [1.802, 4.13, 17.182], [7.01, 0.193, 17.48], [8.828, 0.258, 21.079], [5.351, 9.287, 17.258], [5.329, 1.729, 22.462], [3.555, 4.111, 19.159], [8.828, 1.73, 22.464], [5.328, 6.979, 22.464], [7.077, 5.833, 22.888], [3.482, 1.564, 18.812], [3.687, 10.495, 17.455], [7.052, 1.625, 18.966], [0.079, 0.582, 22.889], [1.83, 1.731, 22.462], [8.841, 6.69, 17.131], [10.468, 9.389, 19.231], [1.85, 7.92, 18.781], [7.077, 4.395, 21.363], [0.12, 4.15, 19.191], [0.08, 4.395, 21.363], [5.346, 4.076, 17.261], [7.065, 4.112, 19.219], [8.79, 7.988, 14.755], [8.818, 7.946, 18.837], [1.831, 5.509, 21.072], [0.151, 5.371, 17.441], [3.575, 8.273, 22.834], [8.828, 2.984, 20.88], [3.582, 5.382, 17.321], [1.741, 8.352, 15.403], [10.32, 10.134, 15.409], [10.127, 2.94, 11.643], [9.082, 1.489, 14.271], [6.327, 2.352, 11.94], [8.534, 8.879, 12.185], [7.569, 10.332, 15.371], [1.669, 1.461, 16.861], [3.447, 4.403, 13.587], [8.848, 1.278, 17.268], [3.682, 5.379, 15.276], [2.305, 1.373, 14.944], [5.331, 1.292, 17.158], [5.409, 6.868, 14.846], [0.027, 5.857, 12.955]]}, "structure_after_r2SCAN": {"cell_angstrom": [10.5, 10.5, 28.0], "elements": "Si O O O O O O O O O Si Si O Si O O O O O Si O O Si Si Si O O Si O O O O O Si Si Si Si O O O Si O Si O O Si O Si O O O O O O O Si Si O O Si O Si Si O O Si O O O O O Si Hf Hf O Hf Hf O O O Hf O Hf O O O O O O O O O O O Hf Hf O O O O O O O O O O O Hf O O O Hf O Hf Hf O Hf O O Hf O Hf Hf O O Hf O O Hf O O Hf Hf O Hf O O O Hf O Hf O O Hf Na O O Na Na Na O O Sn O O Sn O Na Na", "tags": "010010000000111110100001100110100011110101010110101010110010011000011110111212122212222222211122112221121221121212111212122211122111212111121221111111111111111", "positions_angstrom": [[1.001, 0.464, 6.105], [0.798, 9.141, 9.766], [0.733, 9.462, 5.478], [10.414, 1.648, 5.764], [4.707, 8.216, 11.799], [9.079, 9.995, 8.442], [3.467, 5.588, 7.317], [7.79, 6.24, 5.117], [2.524, 7.428, 5.492], [0.857, 7.606, 7.43], [3.625, 1.691, 6.569], [9.263, 5.832, 5.7], [8.684, 6.598, 11.478], [3.322, 7.292, 11.616], [7.248, 4.308, 12.053], [10.297, 5.445, 14.92], [7.464, 5.471, 15.047], [1.061, 4.887, 7.666], [8.494, 0.849, 12.1], [0.24, 6.236, 8.06], [2.949, 3.075, 7.055], [9.174, 3.035, 7.796], [0.988, 7.881, 5.827], [8.889, 6.181, 15.146], [1.108, 2.69, 12.18], [4.939, 6.402, 5.169], [7.831, 2.153, 5.739], [9.175, 1.728, 10.988], [0.397, 6.544, 9.658], [4.55, 7.909, 7.249], [4.696, 1.889, 9.951], [6.599, 3.22, 7.796], [0.977, 0.293, 7.711], [2.572, 4.368, 7.93], [7.949, 5.279, 11.094], [0.079, 10.363, 8.985], [1.372, 7.729, 10.243], [7.102, 9.117, 10.335], [10.41, 6.859, 5.107], [3.63, 6.097, 12.556], [3.802, 6.824, 6.284], [8.001, 2.301, 9.978], [9.294, 2.764, 6.173], [8.004, 4.836, 9.508], [5.089, 1.95, 5.901], [5.518, 8.582, 10.444], [3.001, 4.013, 9.441], [7.906, 3.385, 8.774], [1.593, 4.115, 12.759], [3.947, 0.714, 7.802], [2.239, 2.164, 11.104], [9.305, 6.053, 7.324], [10.323, 1.0, 10.062], [6.349, 5.993, 7.279], [2.942, 7.296, 9.986], [3.567, 2.942, 10.551], [7.565, 9.588, 8.773], [6.233, 4.165, 5.342], [1.685, 7.766, 11.893], [6.339, 5.727, 5.672], [6.504, 0.295, 8.547], [4.966, 0.586, 9.021], [9.021, 9.129, 15.221], [2.498, 0.951, 5.657], [7.126, 8.416, 7.754], [6.422, 2.822, 6.21], [9.533, 4.225, 5.447], [0.92, 1.565, 13.355], [5.63, 7.212, 9.567], [4.375, 3.64, 11.734], [4.586, 9.747, 9.833], [5.906, 7.376, 7.984], [1.963, 2.509, 18.365], [8.96, 2.45, 18.383], [0.289, 1.311, 18.642], [8.963, 6.663, 22.103], [5.472, 7.644, 18.408], [1.96, 7.917, 20.519], [3.368, 10.02, 15.007], [1.963, -0.058, 20.714], [3.712, 9.329, 21.003], [5.462, 7.917, 20.521], [7.121, 5.028, 17.164], [0.215, 5.513, 22.527], [3.712, 2.706, 22.474], [8.962, 5.19, 20.717], [0.212, 7.953, 22.476], [5.461, 2.667, 20.518], [7.208, 2.705, 22.473], [7.212, 7.956, 22.478], [3.714, 0.266, 22.527], [0.191, 6.512, 18.604], [7.249, 6.494, 18.644], [9.002, 8.929, 16.864], [3.713, 4.078, 21.002], [0.212, 9.328, 21.005], [3.705, 2.435, 14.136], [5.485, 6.303, 16.862], [0.213, 2.705, 22.472], [7.211, 0.266, 22.532], [1.963, 2.668, 20.518], [7.255, 9.077, 18.797], [1.941, 9.134, 17.065], [3.713, 5.515, 22.53], [1.936, 6.391, 16.771], [8.962, 7.917, 20.521], [5.464, -0.058, 20.713], [0.227, -0.137, 17.243], [8.967, 3.854, 16.941], [5.461, 5.192, 20.714], [3.699, 6.532, 18.596], [7.212, 9.328, 21.007], [3.779, 9.046, 18.836], [1.964, 6.662, 22.101], [5.424, 2.404, 18.364], [1.95, 3.851, 16.838], [7.141, -0.113, 17.121], [8.961, -0.059, 20.718], [5.485, 8.989, 16.872], [5.463, 1.413, 22.101], [3.688, 3.799, 18.814], [8.962, 1.414, 22.102], [5.462, 6.663, 22.103], [7.211, 5.516, 22.527], [3.607, 1.265, 18.418], [3.832, 10.203, 17.081], [7.192, 1.309, 18.595], [0.213, 0.266, 22.528], [1.964, 1.415, 22.101], [8.968, 6.405, 16.785], [10.614, 9.072, 18.867], [1.968, 7.645, 18.423], [7.211, 4.079, 21.002], [0.248, 3.838, 18.818], [0.213, 4.079, 21.002], [5.477, 3.786, 16.917], [7.202, 3.791, 18.854], [8.929, 7.691, 14.428], [8.953, 7.637, 18.489], [1.965, 5.193, 20.711], [0.292, 5.084, 17.091], [3.708, 7.956, 22.473], [8.962, 2.667, 20.519], [3.718, 5.11, 17.065], [1.87, 8.08, 15.027], [10.462, 9.838, 15.054], [10.121, 2.966, 11.555], [9.132, 1.382, 14.31], [6.338, 2.323, 12.041], [8.477, 8.907, 12.207], [7.701, 10.007, 15.003], [1.734, 1.204, 16.526], [3.482, 4.278, 13.43], [8.986, 1.005, 16.874], [3.85, 5.257, 15.039], [2.373, 1.137, 14.637], [5.479, 1.0, 16.784], [5.573, 6.693, 14.589], [0.106, 5.806, 12.666]]}, "run_times": ["melt and quench of 2 cells with the learned potential PET-MAD, 64 runs (159 atoms): 3,221 to 5,228 s each on 4 vCPUs (AMD EPYC, Intel Xeon).", "r²SCAN relaxation, 124 runs (159 atoms): 97 to 925 s each on 16 vCPUs (AMD EPYC, Intel Xeon).", "HSE06 single point, 4 runs (159 atoms): 355 to 766 s each on 16 vCPUs (AMD EPYC, Intel Xeon)."]}